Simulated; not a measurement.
{"formula": "CoSi2", "space_group": "Fm-3m", "property": "vacancy", "of": {"defect": "Co vacancy", "charge": 0}, "method": {"name": "r²SCAN supercell, relaxed in a fixed cell", "program": "dft", "known_error": "In 25 pure metals the vacancy's energy was 0.3 eV from the measured one on average and up to 1.1 eV off; no alloy or metallic compound was checked, and of magnetic compounds only two oxides, whose O vacancies were 0.3 and 0.9 eV too high."}, "notes": ["It is in a supercell of 60 atoms that repeats every 9.9 Å.", "In the compound the chemical potential of Co is at most its element's, and wherever it is lower, the vacancy costs less by as much."], "structure": {"cell": {"a": 5.315}, "sites": [["Co", "4a", 0, 0, 0], ["Si", "8c", 0.25, 0.25, 0.25]], "relaxed_in": "r²SCAN", "starting_structure": "a measured one from the Crystallography Open Database"}, "values": {"formation_energy_with_its_atom_put_in_its_element_eV": 2.02, "the_same_with_no_atom_moved_eV": 2.22, "element_as": "ferromagnetic fcc Co (space group Fm-3m, lower in r²SCAN than its usual form)", "change_of_net_moment_muB": 0.0}, "ground_state": {"method": "r²SCAN", "program": "dft", "energy_above_hull_meV_per_atom": 0, "magnetic_order": "none"}, "notes_on_the_results": {"notes": ["Relaxing moves the nearest atoms: 8 Si by 0.03 Å inwards on average.", "A learned potential (PET-OMat) gave DFT its first guess, and found no other low minimum by pushing the atoms around this vacancy."]}, "run_times": {"this_property": ["The learned potential PET-OMat, relaxations of a supercell with a vacancy (59 atoms, 1 defect position): 29 s on 16 vCPUs (AMD EPYC).", "r²SCAN relaxation in a fixed cell, 2 runs (3×3×3 k-mesh, 4 steps): 53 s (59 atoms) and 64 s (60 atoms) on 16 vCPUs (AMD EPYC).", "r²SCAN single point, 4 runs (59 atoms): from 15 s (3×3×3 k-mesh) to 2.0 min (192 k-points) on 16 vCPUs, summing to 4.5 min.", "r²SCAN single point, 2 runs (3 atoms): 2 s (540 k-points) and 7 s (3,840 k-points) on 4 vCPUs (AMD EPYC).", "Together these used 1.9 vCPU-hours.", "Its runs, timed or not, include those on the perfect crystal, but not any shared ones behind its element's energy."]}}